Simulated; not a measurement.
{"material": "amorphous SiO₂/largely crystalline HfO₂ with an oxide layer of 75% Eu and 25% Ga", "family": "dipole layers between amorphous silica and largely crystalline hafnia", "design": {"dopant": "Ga", "codopant": "Eu", "share": 75}, "added_cations_1e14_per_cm2": {"Eu": 5.44, "Ga": 1.81}, "method": "Learned potentials made this structure. NEP89 quenched the two films, and PET-MAD relaxed them, and then, with every mass set to 25 u, melted the middle of the stack at 5000 K, held it at 3200 K for 4.5 ps, cooled it to 1400 K in 9 ps and then to 100 K, and relaxed it. r²SCAN in VASP at 420 eV (PAW, Γ point, dipole correction) then relaxed it for up to 12 steps, towards 0.12 eV/Å. Atoms tagged 0 stayed where the potentials put them, and those tagged 2 moved as one body. A threshold shift is the vacuum step of a blank, which is the same stack with a layer of HfO₂, less this stack's. The learned potential is poor for open 4f shells, so it melted Y in place of Eu, and only the DFT relaxation tells the two apart. There Eu is trivalent, with its 4f electrons held in the core, so their levels are left out of the gap. Our DFT code has no PAW file of Eu, Gd or Yb with 4f in the core, so VASP calculated these cells. The undoped ones are our DFT code's.", "check_against_measurements": "This method missed its check: for six elements, differences between mean shifts were 0.32 V off, where 0.25 was allowed and predicting no change gives 0.44. That supports a large change's direction, and not its size. The other quantities are unchecked. No measured shift was compared for Eu. No measured shift was compared for Ga.", "limits": "There is no silicon channel, gate metal or fixed charge, and the layer was put at the interface by hand. The potentials have no explicit long-range electrostatics. PET-MAD's energies favour large dipoles more than r²SCAN's do, so it probably exaggerates differences between layers. The slab's free faces can set its gap. The melt's height is fixed by an assumed volume for each oxide, which the added thickness mostly repeats.", "note": "This is one small glass. Its step scatters from glass to glass by 0.6 to 1.2 V, depending on the layer, so only the mean of many is a prediction. A state's shares are of its weight inside VASP's PAW spheres, and another division would give other shares.", "zero_of_the_shifts": "The blank only adds HfO₂ to HfO₂, which should shift nothing, yet its vacuum step lies 0.26 ± 0.05 V from that of the stack with no layer, for an unknown cause. So the zero of these shifts is unsure by about that much, and those from the blank were mostly more negative than the measured ones.", "threshold_shift_of_all_cells_V": {"mean": -0.338, "standard_error": 0.074, "cells": 128, "mean_from_the_stack_with_no_layer": -0.073}, "r2SCAN": {"vacuum_step_hafnia_less_silica_eV": -1.262, "slab_gap_eV": 3.871, "highest_filled_state_shares": {"O": 0.94, "Si": 0.0, "Hf": 0.06, "Eu": 0.0, "Ga": 0.0}, "lowest_empty_state_shares": {"O": 0.4, "Si": 0.04, "Hf": 0.06, "Eu": 0.11, "Ga": 0.39}, "threshold_shift_V": -0.103, "largest_force_left_eV_per_angstrom": 0.191, "dopants": {"Eu": {"effective_coordination_number": 5.27, "oxygen_bond_angstrom": 2.305, "share_of_its_oxygens_on_Si": 0.56, "share_of_its_oxygens_on_Hf": 0.56}, "Ga": {"effective_coordination_number": 3.8, "oxygen_bond_angstrom": 1.852, "share_of_its_oxygens_on_Si": 0.71, "share_of_its_oxygens_on_Hf": 0.14}}, "Si_O_Si_bridges": 38, "oxygens_on_one_Si": 20, "O_O_bonds": 0}, "structure_from_the_learned_potentials": {"cell_angstrom": [10.5, 10.5, 29.0], "elements": "O O O O O Si Si O Si Si Si Si O O O O O O Si O O O Si O Si Si O Si Si O O O O O O Si O O O O Si O O O O Si Si Si O O O Si Si Si O O O O O O O Si O O O Si O O Si Si O O Hf O O O Hf Hf O O O O Hf O O Hf O O Hf O Hf O O O Hf O O O O O Hf Hf O O O O O O O Hf O O O O O O O Hf Hf Hf Hf O O O O O Hf O O Hf Hf O O Hf Hf O O Hf Hf O Hf Hf O O Eu Eu Ga O Eu O O O Ga Eu O O O O O O O O Eu Eu", "tags": "00011101110100101100001110110011101000110001010010101100001001111000111112211211212111211122221112222112222221121112112221112222221211211211122111111111111111111111", "positions_angstrom": [[0.65, 7.372, 8.559], [7.923, 1.244, 8.788], [8.606, 9.774, 5.774], [1.966, 10.12, 13.546], [3.129, 10.321, 10.654], [8.018, 6.58, 9.92], [7.054, 9.508, 6.217], [6.854, 6.474, 11.025], [8.066, 2.837, 9.163], [2.416, 6.78, 12.49], [3.577, 5.791, 7.149], [2.936, 0.661, 18.546], [9.646, 9.429, 8.082], [1.666, 3.479, 5.222], [8.903, 7.955, 10.078], [0.365, 2.667, 7.321], [10.101, 0.432, 13.754], [7.459, 10.336, 14.758], [6.63, 6.561, 6.952], [2.725, 1.775, 6.844], [2.504, 6.864, 6.55], [7.392, 6.573, 8.397], [1.037, 0.978, 13.138], [1.038, 1.066, 11.499], [5.404, 3.412, 11.034], [6.426, 0.661, 8.525], [1.502, 2.315, 13.826], [10.143, 4.296, 10.667], [10.016, 9.482, 6.514], [9.395, 3.806, 5.45], [9.423, 2.966, 10.018], [9.211, 5.457, 9.99], [4.265, 9.576, 15.386], [0.58, 0.2, 6.331], [4.532, 2.064, 11.278], [1.262, 1.297, 7.334], [8.175, 3.65, 7.763], [7.003, 2.709, 5.523], [6.636, 3.278, 9.977], [2.544, 6.591, 10.862], [0.353, 3.848, 6.174], [1.536, 0.612, 8.762], [5.041, 6.431, 7.241], [5.642, 0.25, 9.872], [3.737, 4.37, 6.404], [5.907, 6.527, 15.905], [5.783, 1.675, 5.833], [3.136, 2.977, 5.839], [7.339, 1.709, 12.44], [4.432, 2.27, 5.106], [5.307, 2.467, 17.192], [7.929, 3.869, 6.176], [2.701, 5.149, 10.131], [1.552, 0.105, 10.298], [6.676, 9.743, 7.79], [6.801, 7.912, 6.048], [5.627, 1.62, 7.467], [6.175, 0.134, 5.391], [7.917, 2.952, 14.762], [0.434, 5.36, 6.791], [0.163, 8.031, 6.097], [10.196, 8.482, 9.28], [0.638, 9.275, 10.349], [4.233, 4.531, 10.663], [4.412, 6.261, 16.59], [0.928, 6.899, 7.004], [2.892, 5.455, 8.581], [7.207, 5.324, 6.066], [4.548, 0.472, 11.006], [6.777, 2.744, 13.591], [1.304, 4.317, 10.295], [3.624, 7.858, 12.783], [0.39, 2.873, 18.337], [1.519, 0.13, 21.882], [10.263, 8.235, 23.892], [10.489, 3.899, 20.083], [9.076, 0.989, 15.552], [3.266, 1.547, 22.365], [6.686, 5.096, 15.912], [1.48, 7.112, 18.337], [6.768, 0.177, 23.836], [10.132, 1.339, 19.42], [10.264, 6.795, 22.368], [4.564, 8.044, 19.196], [7.853, 0.675, 17.252], [8.662, 4.897, 19.793], [5.015, 7.91, 22.078], [4.403, 10.475, 17.993], [1.34, 5.616, 19.804], [2.278, 1.951, 17.844], [5.016, 9.383, 23.467], [8.526, 5.381, 21.882], [3.265, 0.177, 23.838], [8.512, 7.907, 22.08], [6.179, 2.976, 18.967], [3.494, 0.901, 20.058], [1.492, 7.92, 15.996], [6.762, 8.236, 23.894], [5.015, 2.661, 22.075], [6.767, 5.426, 23.837], [5.016, 4.132, 23.465], [0.732, 5.956, 16.693], [10.055, 4.312, 12.241], [10.268, 5.426, 23.842], [3.266, 5.428, 23.84], [3.266, 8.237, 23.892], [8.526, 0.13, 21.882], [1.518, 5.38, 21.883], [10.268, 0.175, 23.84], [8.475, 4.345, 16.457], [6.916, 6.945, 20.206], [8.516, 2.658, 22.08], [1.904, 4.449, 18.269], [3.2, 6.284, 20.344], [6.714, 4.365, 20.282], [1.515, 7.908, 22.081], [6.493, 7.771, 16.851], [0.33, 8.825, 17.776], [3.264, 6.798, 22.367], [6.763, 6.797, 22.368], [1.516, 9.382, 23.467], [6.008, 3.902, 12.573], [4.67, 4.4, 18.787], [2.018, 4.856, 15.707], [5.02, 0.134, 21.881], [10.267, 2.986, 23.889], [8.516, 9.381, 23.467], [6.764, 2.987, 23.891], [1.518, 2.658, 22.078], [1.518, 4.132, 23.467], [7.834, 7.716, 18.354], [3.268, 2.986, 23.891], [10.004, 4.789, 17.853], [5.136, 5.975, 19.85], [6.765, 1.548, 22.366], [10.052, 6.502, 20.214], [7.774, 5.728, 18.14], [8.519, 4.132, 23.466], [5.09, 9.825, 19.888], [6.603, 1.334, 20.106], [8.352, 0.475, 19.201], [10.267, 1.545, 22.365], [5.017, 5.383, 21.881], [2.042, 9.828, 18.297], [1.001, 4.407, 13.788], [0.336, 8.78, 14.389], [6.541, 0.317, 13.293], [9.85, 5.28, 15.305], [3.644, 4.015, 16.923], [5.843, 6.978, 14.361], [8.073, 3.174, 18.402], [0.984, 7.143, 13.104], [3.691, 9.43, 13.693], [3.548, 8.254, 17.178], [2.98, 5.372, 13.053], [9.308, 9.186, 19.008], [9.889, 2.554, 16.528], [5.613, 1.799, 14.304], [10.272, 10.057, 16.246], [5.014, 10.19, 12.428], [6.864, 9.456, 19.19], [9.522, 7.447, 17.093], [5.778, 0.562, 16.241], [5.315, 6.201, 12.509]]}, "structure_after_r2SCAN": {"cell_angstrom": [10.5, 10.5, 29.0], "elements": "O O O O O Si Si O Si Si Si Si O O O O O O Si O O O Si O Si Si O Si Si O O O O O O Si O O O O Si O O O O Si Si Si O O O Si Si Si O O O O O O O Si O O O Si O O Si Si O O Hf O O O Hf Hf O O O O Hf O O Hf O O Hf O Hf O O O Hf O O O O O Hf Hf O O O O O O O Hf O O O O O O O Hf Hf Hf Hf O O O O O Hf O O Hf Hf O O Hf Hf O O Hf Hf O Hf Hf O O Eu Eu Ga O Eu O O O Ga Eu O O O O O O O O Eu Eu", "tags": "00011101110100101100001110110011101000110001010010101100001001111000111112211211212111211122221112222112222221121112112221112222221211211211122111111111111111111111", "positions_angstrom": [[0.65, 7.372, 8.559], [7.923, 1.244, 8.788], [8.606, 9.774, 5.774], [1.936, 10.242, 13.444], [3.137, 10.384, 10.666], [8.066, 6.603, 9.885], [7.054, 9.508, 6.217], [6.918, 6.515, 10.994], [8.07, 2.84, 9.158], [2.414, 6.938, 12.41], [3.577, 5.791, 7.149], [2.88, 0.895, 18.406], [9.646, 9.429, 8.082], [1.666, 3.479, 5.222], [8.94, 7.977, 10.087], [0.365, 2.667, 7.321], [10.144, 0.741, 13.667], [7.661, 10.463, 14.65], [6.63, 6.561, 6.952], [2.725, 1.775, 6.844], [2.504, 6.864, 6.55], [7.392, 6.573, 8.397], [1.113, 1.152, 13.057], [1.043, 1.192, 11.416], [5.411, 3.48, 10.994], [6.426, 0.661, 8.525], [1.719, 2.47, 13.683], [10.115, 4.312, 10.659], [10.016, 9.482, 6.514], [9.395, 3.806, 5.45], [9.451, 2.98, 9.969], [9.246, 5.48, 9.926], [4.282, 9.74, 15.279], [0.58, 0.2, 6.331], [4.538, 2.132, 11.221], [1.262, 1.297, 7.334], [8.175, 3.65, 7.763], [7.003, 2.709, 5.523], [6.647, 3.321, 9.943], [2.58, 6.697, 10.791], [0.353, 3.848, 6.174], [1.536, 0.612, 8.762], [5.041, 6.431, 7.241], [5.637, 0.264, 9.857], [3.737, 4.37, 6.404], [5.942, 6.824, 15.698], [5.783, 1.675, 5.833], [3.136, 2.977, 5.839], [7.392, 1.814, 12.346], [4.432, 2.27, 5.106], [5.366, 2.603, 17.06], [7.929, 3.869, 6.176], [2.709, 5.212, 10.143], [1.563, 0.154, 10.299], [6.676, 9.743, 7.79], [6.801, 7.912, 6.048], [5.627, 1.62, 7.467], [6.175, 0.134, 5.391], [7.953, 3.16, 14.658], [0.434, 5.36, 6.791], [0.163, 8.031, 6.097], [10.229, 8.507, 9.286], [0.664, 9.308, 10.358], [4.236, 4.592, 10.632], [4.437, 6.491, 16.302], [0.928, 6.899, 7.004], [2.892, 5.455, 8.581], [7.207, 5.324, 6.066], [4.56, 0.537, 10.993], [6.835, 2.852, 13.495], [1.302, 4.407, 10.409], [3.603, 8.015, 12.704], [0.412, 3.163, 18.159], [1.532, 0.407, 21.617], [10.276, 8.512, 23.627], [10.444, 4.189, 19.873], [9.169, 1.284, 15.462], [3.279, 1.824, 22.1], [6.73, 5.392, 15.671], [1.465, 7.336, 18.096], [6.78, 0.454, 23.572], [10.147, 1.638, 19.293], [10.277, 7.072, 22.103], [4.613, 8.282, 19.016], [8.02, 0.982, 17.153], [8.68, 5.213, 19.561], [5.028, 8.187, 21.813], [4.309, 10.673, 17.841], [1.355, 5.864, 19.562], [2.224, 2.123, 17.606], [5.028, 9.66, 23.202], [8.539, 5.659, 21.617], [3.278, 0.455, 23.573], [8.525, 8.185, 21.815], [6.248, 3.252, 18.741], [3.496, 1.222, 19.876], [1.429, 8.205, 15.795], [6.774, 8.513, 23.63], [5.028, 2.938, 21.81], [6.78, 5.703, 23.572], [5.029, 4.41, 23.2], [0.644, 6.314, 16.412], [9.884, 4.296, 12.22], [10.281, 5.704, 23.577], [3.279, 5.705, 23.575], [3.279, 8.515, 23.628], [8.54, 0.407, 21.617], [1.531, 5.657, 21.618], [10.281, 0.453, 23.575], [8.484, 4.63, 16.272], [6.939, 7.241, 19.952], [8.529, 2.936, 21.815], [2.0, 4.536, 18.248], [3.223, 6.52, 20.081], [6.742, 4.67, 20.044], [1.528, 8.185, 21.816], [6.467, 8.07, 16.675], [0.326, 9.105, 17.632], [3.277, 7.075, 22.102], [6.776, 7.074, 22.103], [1.529, 9.66, 23.202], [6.014, 3.984, 12.512], [4.772, 4.683, 18.498], [1.942, 5.108, 15.615], [5.033, 0.411, 21.617], [10.28, 3.263, 23.624], [8.529, 9.659, 23.202], [6.777, 3.264, 23.626], [1.531, 2.936, 21.813], [1.531, 4.409, 23.202], [7.831, 8.015, 18.144], [3.281, 3.263, 23.626], [10.082, 5.105, 17.646], [5.163, 6.224, 19.612], [6.778, 1.826, 22.101], [10.066, 6.791, 19.964], [7.827, 6.043, 17.885], [8.532, 4.409, 23.202], [5.081, 10.074, 19.664], [6.67, 1.633, 19.904], [8.416, 0.704, 19.127], [10.28, 1.822, 22.1], [5.03, 5.66, 21.616], [1.975, 10.052, 18.279], [0.995, 4.542, 13.654], [0.107, 8.963, 14.222], [6.626, 0.407, 13.234], [9.791, 5.61, 15.087], [3.637, 4.16, 16.714], [5.962, 7.347, 14.177], [8.109, 3.524, 18.144], [0.968, 7.268, 13.001], [3.674, 9.585, 13.612], [3.503, 8.443, 17.001], [2.993, 5.526, 12.976], [9.302, 9.422, 18.868], [9.997, 2.894, 16.311], [5.716, 1.881, 14.242], [10.37, 10.371, 16.146], [5.065, 10.29, 12.396], [6.822, 9.794, 18.853], [9.482, 7.808, 16.84], [5.898, 0.609, 16.211], [5.322, 6.35, 12.434]]}, "run_times": ["melt and quench of 2 cells with the learned potential PET-MAD, 64 runs (164 atoms): 2,820 to 4,438 s each on 4 vCPUs (AMD EPYC, Intel Xeon).", "r²SCAN relaxation in VASP, 128 runs (164 atoms): 998 to 4,667 s each on 16 vCPUs (AMD EPYC, Intel Xeon).", "HSE06 single point in VASP, 4 runs (164 atoms): 1,735 to 1,908 s each on 16 vCPUs (AMD EPYC, Intel Xeon)."]}